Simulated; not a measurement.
{"formula": "AgAsS2", "space_group": "R-3", "property": "effective masses", "method": {"name": "r²SCAN without spin–orbit coupling or phonons, as the bare bands' conductivity masses, averaged over each edge's carriers at 300 K", "program": "The DFT code and BoltzTraP2 26.3.1", "known_error": "In our tests against HSE06 with spin–orbit coupling, r²SCAN's mean masses were 8% off for the electrons of 12 semiconductors and 13% off for the holes of nine, which were mostly too light."}, "notes": ["A carrier's mass is the harmonic mean over directions.", "The distance to the next band is the least at one k-point, among the states within 0.1 eV of the edge.", "Coordinates of k are in the reciprocal axes of the conventional cell.", "The remaining notes are on the crystal's structure and ground state.", "r²SCAN puts Cu's and Ag's filled d levels too high, so such a compound's gap is typically 0.6 to 1.1 eV too narrow, and can close."], "structure": {"cell": {"a": 13.924, "c": 9.473}, "sites": [["Ag", "18f", -0.0013, 0.4144, 0.1805], ["As", "18f", 0.0443, 0.8801, 0.7995], ["S", "18f", 0.0244, 0.5839, 0.329], ["S", "18f", 0.0424, 0.8811, 0.3161]], "relaxed_in": "r²SCAN", "starting_structure": "a measured one from the Crystallography Open Database"}, "values": {"electron_mass_mₑ": 1.6, "electron_masses_by_direction_mₑ": {"in the ab plane": 2.6, "along c": 0.93}, "electron_density_of_states_mass_mₑ": 6.0, "effective_density_of_conduction_states_at_300_K_per_cm3": 3.7e+20, "conduction_bottom_at": "zone-boundary point k = (0.5, 0, 0.5)", "distance_to_the_next_conduction_band_eV": 0.28, "hole_mass_mₑ": 1.9, "hole_masses_by_direction_mₑ": {"in the ab plane": 1.6, "along c": 3.1}, "hole_density_of_states_mass_mₑ": 7.7, "effective_density_of_valence_states_at_300_K_per_cm3": 5.3e+20, "valence_top_at": "near k = (0.95, −0.8, 0.18)", "distance_to_the_next_valence_band_eV": 0.0}, "ground_state": {"method": "r²SCAN", "program": "dft", "energy_above_hull_meV_per_atom": 0, "magnetic_order": "none"}, "notes_on_the_results": {"notes": ["The valence band comes within 0.02 eV of its top at a point near k = (0.87, −0.5, 0.07) too."]}, "run_times": {"this_property": ["r²SCAN single point with band energies, 6 runs (24 atoms, 3×3×3 k-mesh): from 7 s (bands at 23 k-points) to 51 s (bands at 320 k-points) on 16 vCPUs (AMD EPYC), summing to 3.5 min.", "r²SCAN single point with band energies (24 atoms, 3×3×3 k-mesh, bands at 2 k-points): 14 s on 4 vCPUs (AMD EPYC).", "BoltzTraP2, band interpolation and Boltzmann transport (24 atoms, 8 bands, 704 irreducible k-points): 18 s on 4 vCPUs (AMD EPYC).", "Together these used 59 vCPU-minutes."]}}